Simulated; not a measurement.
{"formula": "BaTa(PO4)2", "space_group": "C2/m", "property": "band gap and magnetic moments under pressure", "method": {"name": "r²SCAN, from cells of slightly less and more volume with the shape and atoms relaxed, at 0 K", "program": "dft", "known_error": "In our tests of r²SCAN on nine mostly stiff crystals without moments, the gap's dE/d ln V was on average 1.0 eV from the measured one and its dE/dP 7 meV per GPa, though a soft crystal's error per GPa can be many times that, and those tests say nothing of a magnet's slopes."}, "notes": ["The slopes leave out spin–orbit coupling, which can change them.", "The remaining notes are on the crystal's structure and ground state.", "The magnetic orders were compared without spin–orbit coupling, which is strong on Ta, and can change which is lowest.", "r²SCAN can choose the wrong magnetic order, or give one to a crystal that really has none."], "caution": "The crystal's structure or ground state is in some doubt; see the notes after the results.", "structure": {"cell": {"a": 8.424, "b": 5.249, "c": 7.971, "beta": 95.15}, "sites": [["Ba", "2a", 0, 0, 0], ["Ta", "2c", 0, 0, 0.5], ["P", "4i", 0.3655, 0, 0.7171], ["O", "4i", 0.2272, 0, 0.5753], ["O", "4i", 0.311, 0, 0.8924], ["O", "8j", 0.035, 0.2579, 0.3076]], "relaxed_in": "r²SCAN", "starting_structure": "a calculated one from the Alexandria database"}, "values": {"gap_slope_with_pressure_meV_per_GPa": -41.9, "gap_slope_with_log_volume_eV": 2.4, "least_direct_gap_slope_with_log_volume_eV": 1.69, "log_moment_slope_with_log_volume": 0.09, "hydrostatic_bulk_modulus_GPa": 57.4}, "ground_state": {"method": "r²SCAN", "program": "dft", "energy_above_hull_meV_per_atom": 72, "band_gap_eV": 0.94, "band_gap_with_spin_orbit_eV": 0.92, "magnetic_order": "antiferromagnetic"}, "notes_on_the_results": {"notes": ["With 2% less and more volume (steps of 0.02 in ln V), and the shape and atoms relaxed, in the same magnetic order, the pressure changes by +1.15 and −1.15 GPa, which is a bulk modulus of 57.4 GPa. Each 1% of volume changes a by 0.63%, b by −0.01% and c by 0.36%, and the angles too.", "The r²SCAN gap changes by −50 meV when squeezed and by +46 meV when stretched, so dE/d ln V is 2.40 eV and dE/dP is −41.9 meV per GPa.", "The least direct gap changes by −32 meV when squeezed and by +36 meV when stretched, so its dE/d ln V is 1.69 eV and its dE/dP is −29.5 meV per GPa.", "The integral of the spin density's size, which is 0.09 μB per atom, changes by −0.19% when squeezed and by +0.16% when stretched, so d ln m/d ln V is 0.09.", "The remaining notes are on the crystal's structure and ground state.", "Without a U, the gap in r²SCAN of a compound with moments on an open d shell can be several times too narrow."]}, "run_times": {"this_property": ["r²SCAN relaxation in a fixed cell, 11 runs (24 atoms, 112 k-points, spin-polarised): from 53 s (3 steps) to 2.0 min (6 steps) on 16 vCPUs, summing to 15 min.", "r²SCAN single point with band energies, 3 runs (24 atoms, 112 k-points, spin-polarised): from 54 s (bands at 78 k-points) to 84 s (bands at 77 k-points) on 16 vCPUs, summing to 3.3 min.", "Together these used 4.9 vCPU-hours."]}}